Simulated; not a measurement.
{"formula": "CsScV2O7", "space_group": "C2", "property": "spin–orbit splittings at the band edges", "method": {"name": "r²SCAN with spin–orbit coupling", "program": "dft", "known_error": "In our tests on 11 semiconductors with no atom heavier than tellurium, r²SCAN's split-off energies were typically 5% under the measured ones (in Carrier and Wei, arXiv:cond-mat/0403409), while its gaps are usually too narrow, and its spin splittings have had only one test against measurement (Sakano et al., arXiv:1205.3005)."}, "notes": ["The bands, and so the gap, were made self-consistent with spin–orbit coupling, with no atom moved.", "The remaining notes are on the crystal's structure and ground state.", "In a chromate or an alkali metal's vanadate, the gap in r²SCAN can be too wide, as four were by 15 to 23% in our tests."], "caution": "The crystal's structure or ground state is in some doubt; see the notes after the results.", "structure": {"cell": {"a": 7.86, "b": 8.98, "c": 5.851, "beta": 93.62}, "sites": [["Cs", "2a", 0, 0, 0], ["Sc", "2b", 0, 0.6321, 0.5], ["V", "4c", 0.1962, 0.2912, 0.5586], ["O", "2b", 0, 0.1915, 0.5], ["O", "4c", 0.1551, 0.4663, 0.6496], ["O", "4c", 0.1756, 0.6935, 0.255], ["O", "4c", 0.1801, 0.7887, 0.6642]], "relaxed_in": "r²SCAN", "starting_structure": "a calculated one from the Open Quantum Materials Database"}, "values": {"r²SCAN_gap_without_the_coupling_eV": 3.83, "r²SCAN_gap_with_the_coupling_eV": 3.83, "valence_top_at": "Γ", "conduction_bottom_at": "Γ", "valence_spin_splitting_meV": 0, "valence_spin_splitting_coefficient_α_eV_Å": "under 0.05", "conduction_spin_splitting_meV": 0, "conduction_spin_splitting_coefficient_α_eV_Å": "under 0.05"}, "ground_state": {"method": "r²SCAN", "program": "dft", "energy_above_hull_meV_per_atom": 57, "magnetic_order": "none"}, "notes_on_the_results": {"notes": ["Without the coupling, neither edge is a threefold level that lies clear of the other bands, so no split-off energy is given.", "Spins at the valence edge: the band's two branches lie within 1 meV of each other. Near Γ they have no splitting that is linear in k, or one with a coefficient under 0.05 eV Å. The fit gives about 0.010, which is too small to be resolved here.", "Spins at the conduction edge: the band's two branches lie within 1 meV of each other. Near Γ they have no splitting that is linear in k, or one with a coefficient under 0.05 eV Å.", "The remaining notes are on the crystal's structure and ground state.", "The crystal lies 57 meV per atom above another structure of this formula, one from our own calculations in space group R3m."]}, "run_times": {"this_property": ["r²SCAN+SOC single point with band energies (11 atoms, 48 k-points, with a search for the band edges over many further k-points): 39 s on 16 vCPUs (Intel Xeon)."]}}